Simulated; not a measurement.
{"series": "Ions by the loss of NH2 from GeClₙ(NH2), in the gas", "what_changes": "the number of Cl ligands, n", "about": "These values are gathered from the members' own records, and the series may have further members that aren't given here. A pair of members is compared in the methods that have both. The methods disagree on it if two put it in opposite orders, each by more than any stated margin, and it's otherwise too close to tell if one is within that margin. Signs are counted likewise. A percentage is null where the mean size is within the margin. Agreement between methods doesn't show that they're right.", "quantities": [{"quantity": "the threshold at 0 K of dissociative attachment, with the electron on what is lost, in eV", "methods_and_checks": ["A threshold is the least energy that an electron has to bring for the parts at rest, with no barrier or resonance calculated, and a negative one means that the step gives out energy. Single points in PySCF, in a triple-zeta basis with diffuse functions (quadruple zeta for CCSD(T)), on ωB97X-D3(BJ) structures, with a shared spin–orbit shift and, unless the value is vertical, zero-point energy. A member may never have been made. Each ion has the lowest form that any start reached. Other isomers weren't searched for, and may lie lower. Thresholds of attachment aren't checked against measurements."], "members": [{"member": "e⁻ + Ge(NH2) → Ge + NH2⁻", "note": "One determinant may give only part of the spin–orbit lowering of the free Ge, so thresholds that produce it may be too high.", "ωB97M-V": 2.96, "PBE0-D3(BJ)": 3.06, "r²SCAN-D4": 3.08, "B2GP-PLYP-D3(BJ)": 3.0, "CCSD(T)": 2.89}, {"member": "e⁻ + GeCl(NH2) → GeCl + NH2⁻", "ωB97M-V": 3.08, "PBE0-D3(BJ)": 3.14, "r²SCAN-D4": 3.11, "B2GP-PLYP-D3(BJ)": 3.12, "CCSD(T)": 3.06}, {"member": "e⁻ + GeCl2(NH2) → GeCl2 + NH2⁻", "ωB97M-V": 0.9, "PBE0-D3(BJ)": 1.12, "r²SCAN-D4": 1.14, "B2GP-PLYP-D3(BJ)": 0.98, "CCSD(T)": 0.9}, {"member": "e⁻ + GeCl3(NH2) → GeCl3 + NH2⁻", "ωB97M-V": 2.87, "PBE0-D3(BJ)": 2.87, "r²SCAN-D4": 2.75, "B2GP-PLYP-D3(BJ)": 2.9, "CCSD(T)": 2.93}], "agreement": {"margin": 0.05, "all methods": {"on_each_member's_sign": {"agree": 4, "disagree": 0}, "on_each_pair's_order": {"agree": 4, "disagree": 0, "too_close_to_tell": 2}}, "PBE0-D3(BJ) against ωB97M-V": {"on_each_member's_sign": {"agree": 4, "disagree": 0}, "on_each_pair's_order": {"agree": 6, "disagree": 0}, "mean_difference": 0.095, "mean_absolute_difference_as_percent_of_the_mean_size": 3.9, "mean_absolute_difference_in_changes_between_members_as_percent_of_their_mean_size": 10.6}, "r²SCAN-D4 against ωB97M-V": {"on_each_member's_sign": {"agree": 4, "disagree": 0}, "on_each_pair's_order": {"agree": 5, "disagree": 0, "too_close_to_tell": 1}, "mean_difference": 0.0675, "mean_absolute_difference_as_percent_of_the_mean_size": 5.2, "mean_absolute_difference_in_changes_between_members_as_percent_of_their_mean_size": 17.6}, "B2GP-PLYP-D3(BJ) against ωB97M-V": {"on_each_member's_sign": {"agree": 4, "disagree": 0}, "on_each_pair's_order": {"agree": 6, "disagree": 0}, "mean_difference": 0.0475, "mean_absolute_difference_as_percent_of_the_mean_size": 1.9, "mean_absolute_difference_in_changes_between_members_as_percent_of_their_mean_size": 2.3}, "CCSD(T) against ωB97M-V": {"on_each_member's_sign": {"agree": 4, "disagree": 0}, "on_each_pair's_order": {"agree": 5, "disagree": 0, "too_close_to_tell": 1}, "mean_difference": -0.0075, "mean_absolute_difference_as_percent_of_the_mean_size": 1.5, "mean_absolute_difference_in_changes_between_members_as_percent_of_their_mean_size": 6.2}}}, {"quantity": "the threshold at 0 K of dissociative ionisation, in eV", "methods_and_checks": ["A threshold is the least energy that an electron has to bring for the parts at rest, with no barrier or resonance calculated, and a negative one means that the step gives out energy. Single points in PySCF, in a triple-zeta basis with diffuse functions (quadruple zeta for CCSD(T)), on ωB97X-D3(BJ) structures, with a shared spin–orbit shift and, unless the value is vertical, zero-point energy. A member may never have been made. Each ion has the lowest form that any start reached. Other isomers weren't searched for, and may lie lower. The check that follows covers only the members that are marked as within it. On 16 measured thresholds of dissociative ionisation (of halomethanes, three hydrides and three carbonyls), ωB97M-V is off by a mean of 0.25 eV (2.1%), which passes the limit of 3% that was set beforehand, as do its trends."], "members": [{"member": "e⁻ + Ge(NH2) → Ge⁺ + NH2 + 2 e⁻", "ωB97M-V": 11.28, "PBE0-D3(BJ)": 11.43, "r²SCAN-D4": 11.56, "B2GP-PLYP-D3(BJ)": 11.36, "CCSD(T)": 11.41}, {"member": "e⁻ + GeCl(NH2) → GeCl⁺ + NH2 + 2 e⁻", "ωB97M-V": 11.06, "PBE0-D3(BJ)": 11.1, "r²SCAN-D4": 11.12, "B2GP-PLYP-D3(BJ)": 11.1, "CCSD(T)": 11.16}, {"member": "e⁻ + GeCl2(NH2) → GeCl2⁺ + NH2 + 2 e⁻", "ωB97M-V": 11.7, "PBE0-D3(BJ)": 11.68, "r²SCAN-D4": 11.66, "B2GP-PLYP-D3(BJ)": 11.71, "CCSD(T)": 11.78}, {"member": "e⁻ + GeCl3(NH2) → GeCl3⁺ + NH2 + 2 e⁻", "ωB97M-V": 12.02, "PBE0-D3(BJ)": 11.94, "r²SCAN-D4": 11.88, "B2GP-PLYP-D3(BJ)": 12.01, "CCSD(T)": 12.09}], "agreement": {"margin": 0.05, "all methods": {"on_each_member's_sign": {"agree": 4, "disagree": 0}, "on_each_pair's_order": {"agree": 6, "disagree": 0}}, "PBE0-D3(BJ) against ωB97M-V": {"on_each_member's_sign": {"agree": 4, "disagree": 0}, "on_each_pair's_order": {"agree": 6, "disagree": 0}, "mean_difference": 0.0225, "mean_absolute_difference_as_percent_of_the_mean_size": 0.6, "mean_absolute_difference_in_changes_between_members_as_percent_of_their_mean_size": 22.7}, "r²SCAN-D4 against ωB97M-V": {"on_each_member's_sign": {"agree": 4, "disagree": 0}, "on_each_pair's_order": {"agree": 6, "disagree": 0}, "mean_difference": 0.04, "mean_absolute_difference_as_percent_of_the_mean_size": 1.1, "mean_absolute_difference_in_changes_between_members_as_percent_of_their_mean_size": 41.2}, "B2GP-PLYP-D3(BJ) against ωB97M-V": {"on_each_member's_sign": {"agree": 4, "disagree": 0}, "on_each_pair's_order": {"agree": 6, "disagree": 0}, "mean_difference": 0.03, "mean_absolute_difference_as_percent_of_the_mean_size": 0.3, "mean_absolute_difference_in_changes_between_members_as_percent_of_their_mean_size": 9.1}, "CCSD(T) against ωB97M-V": {"on_each_member's_sign": {"agree": 4, "disagree": 0}, "on_each_pair's_order": {"agree": 6, "disagree": 0}, "mean_difference": 0.095, "mean_absolute_difference_as_percent_of_the_mean_size": 0.8, "mean_absolute_difference_in_changes_between_members_as_percent_of_their_mean_size": 6.1}}}, {"quantity": "the threshold at 0 K of dissociative attachment, with the electron on what remains, in eV", "methods_and_checks": ["A threshold is the least energy that an electron has to bring for the parts at rest, with no barrier or resonance calculated, and a negative one means that the step gives out energy. Single points in PySCF, in a triple-zeta basis with diffuse functions (quadruple zeta for CCSD(T)), on ωB97X-D3(BJ) structures, with a shared spin–orbit shift and, unless the value is vertical, zero-point energy. A member may never have been made. Each ion has the lowest form that any start reached. Other isomers weren't searched for, and may lie lower. Thresholds of attachment aren't checked against measurements."], "members": [{"member": "e⁻ + Ge(NH2) → Ge⁻ + NH2", "ωB97M-V": 2.47, "PBE0-D3(BJ)": 2.29, "r²SCAN-D4": 2.17, "B2GP-PLYP-D3(BJ)": 2.48, "CCSD(T)": 2.34}, {"member": "e⁻ + GeCl(NH2) → GeCl⁻ + NH2", "ωB97M-V": 2.53, "PBE0-D3(BJ)": 2.35, "r²SCAN-D4": 2.25, "B2GP-PLYP-D3(BJ)": 2.52, "CCSD(T)": 2.49}, {"member": "e⁻ + GeCl2(NH2) → GeCl2⁻ + NH2", "ωB97M-V": 0.15, "PBE0-D3(BJ)": 0.18, "r²SCAN-D4": 0.15, "B2GP-PLYP-D3(BJ)": 0.2, "CCSD(T)": 0.19}, {"member": "e⁻ + GeCl3(NH2) → GeCl3⁻ + NH2", "ωB97M-V": -0.34, "PBE0-D3(BJ)": -0.32, "r²SCAN-D4": -0.43, "B2GP-PLYP-D3(BJ)": -0.26, "CCSD(T)": -0.19}], "agreement": {"margin": 0.05, "all methods": {"on_each_member's_sign": {"agree": 4, "disagree": 0}, "on_each_pair's_order": {"agree": 5, "disagree": 0, "too_close_to_tell": 1}}, "PBE0-D3(BJ) against ωB97M-V": {"on_each_member's_sign": {"agree": 4, "disagree": 0}, "on_each_pair's_order": {"agree": 6, "disagree": 0}, "mean_difference": -0.0775, "mean_absolute_difference_as_percent_of_the_mean_size": 7.5, "mean_absolute_difference_in_changes_between_members_as_percent_of_their_mean_size": 7.6}, "r²SCAN-D4 against ωB97M-V": {"on_each_member's_sign": {"agree": 4, "disagree": 0}, "on_each_pair's_order": {"agree": 6, "disagree": 0}, "mean_difference": -0.168, "mean_absolute_difference_as_percent_of_the_mean_size": 12.2, "mean_absolute_difference_in_changes_between_members_as_percent_of_their_mean_size": 10.0}, "B2GP-PLYP-D3(BJ) against ωB97M-V": {"on_each_member's_sign": {"agree": 4, "disagree": 0}, "on_each_pair's_order": {"agree": 5, "disagree": 0, "too_close_to_tell": 1}, "mean_difference": 0.0325, "mean_absolute_difference_as_percent_of_the_mean_size": 2.7, "mean_absolute_difference_in_changes_between_members_as_percent_of_their_mean_size": 2.8}, "CCSD(T) against ωB97M-V": {"on_each_member's_sign": {"agree": 4, "disagree": 0}, "on_each_pair's_order": {"agree": 6, "disagree": 0}, "mean_difference": 0.005, "mean_absolute_difference_as_percent_of_the_mean_size": 6.6, "mean_absolute_difference_in_changes_between_members_as_percent_of_their_mean_size": 8.4}}}]}